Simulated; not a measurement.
{"formula": "Ca2ZnAsN", "space_group": "P2_1/m", "property": "electronic permittivity and Born charges", "method": {"name": "HSE06 perturbation theory, with the ions held, on the structure from r²SCAN", "program": "dft", "known_error": "In our tests of HSE06 on 19 crystals without moments, the electronic permittivity was typically 2% from the measured one, and at worst 35% too low."}, "notes": ["The indices and the reflectance, at normal incidence, hold well below the gap and above the vibrations, and the polarisability is by Clausius and Mossotti's relation. A single permittivity is a mean over directions, and the single index and the reflectance follow from the mean electronic permittivity. The principal indices are listed lowest first, and the birefringence is their spread.", "Tensors have x along a and y in the plane of a and b, and a Born tensor is that of the atom at its site's listed position, with a row for each direction of the field. An element's sites are numbered in the structure's order.", "The structure's stability wasn't tested in HSE06."], "caution": "Some of these results are doubtful; see the notes after them.", "values": {"electronic_permittivity": 7.3, "refractive_index": 2.7, "principal_refractive_indices": [2.538, 2.68, 2.876], "birefringence": 0.338, "reflectance_below_the_gap": 0.211, "electronic_polarisability_Å3_per_formula_unit": 15.8, "electronic_permittivity_tensor": [[7.09, 0, 0.24], [0, 8.27, 0], [0.24, 0, 6.52]], "born_charges_e": [{"site": "Ca1", "mean": 2.33, "tensor": [[2.4, 0, 0.05], [0, 2.27, 0], [-0.06, 0, 2.33]]}, {"site": "Ca2", "mean": 2.4, "tensor": [[2.48, 0, 0.14], [0, 2.19, 0], [0.16, 0, 2.54]]}, {"site": "Zn", "mean": 1.4, "tensor": [[1.56, 0, 0.4], [0, 2.15, 0], [0.38, 0, 0.48]]}, {"site": "As", "mean": -2.74, "tensor": [[-2.52, 0, -0.09], [0, -3.4, 0], [-0.07, 0, -2.28]]}, {"site": "N", "mean": -3.4, "tensor": [[-3.92, 0, -0.49], [0, -3.2, 0], [-0.4, 0, -3.07]]}]}, "structure": {"cell": {"a": 6.676, "b": 3.842, "c": 7.996, "beta": 107.52}, "sites": [["Ca", "2e", 0.1767, 0.25, 0.3725], ["Ca", "2e", 0.191, 0.25, 0.9661], ["Zn", "2e", 0.5339, 0.25, 0.7497], ["As", "2e", 0.6931, 0.25, 0.3034], ["N", "2e", 0.8327, 0.25, 0.8286]], "relaxed_in": "r²SCAN", "starting_structure": "a calculated one from the Alexandria database"}, "ground_state": {"method": "r²SCAN", "program": "dft", "energy_above_hull_meV_per_atom": 0, "magnetic_order": "none"}, "notes_on_the_results": {"notes": ["Those differ slightly, which adds to the error of any difference between the runs, and can by itself fail a check.", "The field's first k-mesh was too coarse, so HSE06's response is from a finer one.", "Where the gap without exact exchange is narrow or closed, as it is here, HSE06's electronic permittivity can be far off.", "The remaining notes are on the crystal's structure and ground state.", "At its size, the gap in r²SCAN is typically 20 to 40% too narrow, by our tests, and can be under half the real one."]}, "run_times": {"this_property": ["HSE06 single point (10 atoms, 48 k-points): 16 s on 16 vCPUs (AMD EPYC).", "HSE06 DFPT permittivity and Born charges with their ground state (10 atoms, 48 k-points): 18 min on 16 vCPUs (AMD EPYC).", "r²SCAN DFPT permittivity and Born charges with their ground state (10 atoms, 48 k-points): 68 s on 16 vCPUs (AMD EPYC).", "r²SCAN DFPT permittivity and Born charges with their ground state (10 atoms, 120 k-points, 504-point k-mesh for the density and further k-points of its own for the field's response): 2.5 min on 16 vCPUs (AMD EPYC).", "HSE06 DFPT permittivity and Born charges with their ground state (10 atoms, 180 k-points, further k-points of its own for the field's response): 6.9 min on 32 vCPUs (AMD EPYC).", "Together these used 9.5 vCPU-hours."]}}